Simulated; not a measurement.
{"formula": "IrCu5Ga2", "space_group": "Pbam", "property": "plasma frequency and Fermi velocity", "method": {"name": "r²SCAN", "program": "The DFT code and BoltzTraP2 26.3.1", "known_error": "In our tests on 28 metals, its plasma frequencies missed the measured ones by 13% in the median and were mostly too high, most of all in the magnets Fe and FeSn, at 1.7 and 2.6 times the measured."}, "notes": ["BoltzTraP2 interpolated the bands from 469 irreducible k-points. The sums over the Fermi surface are at 300 K, without spin–orbit coupling. The plasma frequency is Drude's, unscreened. All electrons are taken to have one mean free path λ, which isn't calculated. Correlations that make electrons heavier are left out."], "values": {"plasma_frequency_eV": 4.46, "rms_fermi_velocity_1e5_m_per_s": 5.56, "resistivity_times_mean_free_path_1e-16_ohm_m2": 15.0, "lowest_plasma_frequency_eV": 3.8, "highest_plasma_frequency_eV": 5.46, "resistivity_times_mean_free_path_along_best_axis_1e-16_ohm_m2": 10.7, "resistivity_times_mean_free_path_along_worst_axis_1e-16_ohm_m2": 20.1}, "structure": {"cell": {"a": 5.2, "b": 10.369, "c": 3.717}, "sites": [["Ir", "2a", 0, 0, 0], ["Cu", "2c", 0, 0.5, 0], ["Cu", "4g", 0.0125, 0.2566, 0], ["Cu", "4h", 0.2382, 0.6332, 0.5], ["Ga", "4h", 0.237, 0.8794, 0.5]], "relaxed_in": "r²SCAN", "starting_structure": "a calculated one from the Alexandria database"}, "ground_state": {"method": "r²SCAN", "program": "dft", "energy_above_hull_meV_per_atom": 43, "magnetic_order": "none"}, "notes_on_the_results": {"notes": ["The plasma frequency is 5.46 eV along c, 3.93 along b and 3.80 along a, with a root mean square of 4.46. On their own k-mesh, these sums have 0.31 states per eV and atom at the Fermi level.", "The resistivity times λ is 10.7 × 10⁻¹⁶ Ω m² along c, 17.6 along b and 20.1 along a, with a harmonic mean of 15.0."]}, "run_times": {"this_property": ["r²SCAN single point with band energies, 5 runs (16 atoms, 216 k-points): from 20 s (bands at 80 k-points) to 29 s (bands at 469 k-points) on 16 vCPUs, summing to 1.9 min.", "BoltzTraP2, band interpolation and Boltzmann transport, 3 runs (16 atoms): from 6 s (6 bands, 80 irreducible k-points) to 7 s (7 bands, 469 irreducible k-points) on 4 vCPUs (AMD EPYC), summing to 19 s.", "Together these used 32 vCPU-minutes."]}}